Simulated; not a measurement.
{"formula": "NbN", "space_group": "P6_3/mmc", "property": "Seebeck coefficient against doping and temperature", "of": {"carriers": "holes"}, "method": {"name": "Boltzmann equation at a constant relaxation time, on r²SCAN's bands with spin–orbit coupling", "program": "The DFT code and BoltzTraP2 26.3.1", "known_error": "In our tests on six undoped semimetals at 300 K, it had the wrong sign in four, and missed the measured coefficients by 9 to 177 μV/K. In later tests with the DFT code on ScAs and WSi₂, whose bands overlap by over 1 eV, it had the right signs, and missed their small coefficients by up to 7 μV/K. Our only test on a doped crystal whose bands overlap by over 0.1 eV in r²SCAN was Cu₃SbSe₄, which is really a semiconductor, and there it missed measured coefficients by up to 340 μV/K."}, "notes": ["Each mass is that of one parabolic band with as many holes and the same conductivity or Seebeck coefficient. Those are of the holes alone, and count the undoped crystal's own among them.", "The values without an axis are for grains of all orientations side by side.", "While one sign of carrier conducts, the coefficient depends on how the relaxation time changes with energy, and not on its length. The second set of values has scattering in proportion to the density of states, which in doped crystals missed measurements by more, nearly always falling short, and sometimes had the wrong sign. Among undoped semimetals it had the measured sign in CoSi, NbP, NbAs, TaAs and ScAs, but on r²SCAN's bands not in Fe₂VAl.", "Doping only moves the Fermi level in the static crystal's bands, which is crude at 10²¹ per cm³. Phonon drag and polarons are left out, and whether the crystal can be so doped or so heated isn't calculated.", "The remaining notes are on the crystal's structure and ground state.", "A real form can lie above another if it is made at high pressure or temperature. DFT can also misrank two forms, as r²SCAN puts rutile above anatase, and hcp Co above bcc."], "caution": "Some of these results are doubtful; see the notes after them.", "structure": {"cell": {"a": 2.97, "c": 5.58}, "sites": [["Nb", "2c", "1/3", "2/3", 0.25], ["N", "2a", 0, 0, 0]], "relaxed_in": "r²SCAN", "starting_structure": "a measured one from the Crystallography Open Database"}, "values": {"net_doping_per_cm3": [1e+18, 1e+19, 1e+20, 1e+21], "seebeck_coefficient_microvolt_per_K": {"300 K": [6, 6, 6, 7], "600 K": [12, 12, 12, 14], "900 K": [17, 17, 18, 20]}, "seebeck_coefficient_with_scattering_by_density_of_states_microvolt_per_K": {"300 K": [-5, -5, -5, -6], "600 K": [-11, -11, -11, -11], "900 K": [-16, -16, -16, -16]}, "seebeck_coefficient_by_axis_microvolt_per_K": {"a": {"300 K": [3, 3, 3, 4], "600 K": [5, 5, 5, 7], "900 K": [7, 7, 7, 9]}, "c": {"300 K": [11, 11, 11, 11], "600 K": [22, 22, 23, 23], "900 K": [33, 33, 33, 34]}}, "conductivity_over_relaxation_time_1e18_per_ohm_m_s": {"300 K": [200, 200, 200, 210], "600 K": [200, 200, 200, 210], "900 K": [200, 200, 200, 210]}, "conductivity_over_relaxation_time_by_axis_1e18_per_ohm_m_s": {"a": {"300 K": [170, 170, 170, 180], "600 K": [170, 170, 170, 180], "900 K": [180, 180, 180, 180]}, "c": {"300 K": [240, 240, 250, 270], "600 K": [240, 240, 250, 270], "900 K": [240, 240, 250, 270]}}, "undoped_seebeck_coefficient_microvolt_per_K": {"300 K": 6, "600 K": 12, "900 K": 17}, "undoped_seebeck_coefficient_with_scattering_by_density_of_states_microvolt_per_K": {"300 K": -5, "600 K": -11, "900 K": -16}, "undoped_seebeck_coefficient_by_axis_microvolt_per_K": {"a": {"300 K": 3, "600 K": 5, "900 K": 7}, "c": {"300 K": 11, "600 K": 22, "900 K": 33}}, "undoped_conductivity_over_relaxation_time_1e18_per_ohm_m_s": {"300 K": 200, "600 K": 200, "900 K": 200}, "undoped_conductivity_over_relaxation_time_by_axis_1e18_per_ohm_m_s": {"a": {"300 K": 170, "600 K": 170, "900 K": 180}, "c": {"300 K": 240, "600 K": 240, "900 K": 240}}, "undoped_carriers_of_each_sign_per_cm3": {"300 K": 2.8e+21, "600 K": 2.8e+21, "900 K": 2.9e+21}, "fermi_level_below_the_valence_band_top_eV": {"300 K": [0.52, 0.52, 0.52, 0.57], "600 K": [0.51, 0.51, 0.52, 0.57], "900 K": [0.5, 0.5, 0.51, 0.56]}, "conductivity_mass_in_electron_masses": {"300 K": [0.77, 0.77, 0.77, 0.81], "600 K": [0.78, 0.78, 0.79, 0.82], "900 K": [0.8, 0.8, 0.81, 0.84]}, "seebeck_mass_in_electron_masses": {"300 K": [1.5, 1.5, 1.5, 1.6], "600 K": [1.5, 1.5, 1.5, 1.6], "900 K": [1.5, 1.5, 1.5, 1.6]}, "highest_power_factor_over_relaxation_time_1e10_W_per_m_K2_s": {"300 K": 0.98, "600 K": 3.9, "900 K": 8.1}, "doping_at_that_power_factor_per_cm3": {"300 K": 1e+21, "600 K": 1e+21, "900 K": 1e+21}, "seebeck_coefficient_at_that_power_factor_microvolt_per_K": {"300 K": 7, "600 K": 14, "900 K": 20}, "overlap_of_these_bands_eV": 1.44}, "ground_state": {"method": "r²SCAN", "program": "dft", "energy_above_hull_meV_per_atom": 27, "magnetic_order": "none"}, "notes_on_the_results": {"notes": ["The undoped crystal's own electrons and holes change the coefficient by 10 μV/K or more up to 10²¹ per cm³ at 300 K, up to 10²¹ at 600 K and up to 10²¹ at 900 K, and the second set's often at heavier doping and lower temperature too. Those values hang on the overlap, and on giving electrons and holes the same relaxation time. r²SCAN can close a real gap. HSE06 gives these bands no gap.", "The bands have an overlap of 1.44 eV, against an overlap of 1.49 eV without spin–orbit coupling. A narrow gap or an overlap can change much with the method, and these results with it.", "Within 0.3 eV of their top, the valence bands have maxima at M (3 valleys) and at a point near k = (0, 0, 0.39) (2 valleys, 0.29 eV lower). Here k is in the reciprocal axes of the conventional cell. Valleys with a barrier of under 15 meV between them count as one.", "BoltzTraP2 interpolated the bands from 571 k-points that symmetry leaves distinct, and misses further points in and around the overlap by about 2 meV.", "If the real crystal has a gap, even HSE06 may leave it too narrow or closed, since the structure was relaxed without one, which can move the bonds that set it.", "The undoped values hang on the overlap, and the coefficient above all on the assumption that electrons and holes have the same relaxation time. At 300, 600 and 900 K the two sets disagree even in its sign, so the bands alone don't settle it.", "The highest power factor is sought among the dopings of 10¹⁷ to 10²¹ per cm³ that give the coefficient the carriers' own sign, and leave the Fermi level within 0.5 eV of the overlap. At 300, 600 and 900 K it is still rising at one of those limits. At 300, 600 and 900 K its coefficient is under 100 μV/K in size, so the carriers' own conduction of heat would leave a poor thermoelectric.", "The remaining notes are on the crystal's structure and ground state.", "The crystal lies 27 meV per atom above another structure of this formula, one built by analogy with a form of TaN, in space group P-62m."]}, "run_times": {"this_property": ["r²SCAN+SOC single point with band energies (4 atoms, 1,568 k-points, bands at 80 k-points): 10 s on 4 vCPUs (AMD EPYC).", "r²SCAN+SOC single point with band energies, 2 runs (4 atoms, 1,568 k-points): 6 s (bands at 274 k-points) and 6 s (bands at 245 k-points) on 16 vCPUs (AMD EPYC).", "BoltzTraP2, band interpolation and Boltzmann transport (4 atoms, 6 bands, 571 irreducible k-points): 16 s on 4 vCPUs (AMD EPYC).", "BoltzTraP2, band interpolation and search for valleys (4 atoms, 6 bands, 571 irreducible k-points): 11 s on 4 vCPUs (AMD EPYC).", "Together these used 5.7 vCPU-minutes."]}}